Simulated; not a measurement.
{"formula": "CaAl2(CO3)2(OH)4·4H2O", "space_group": "P-1", "property": "relaxed structure and formation energy", "method": {"name": "r²SCAN+rVV10", "program": "dft", "known_error": "On molecular and organic crystals with hydrogen in our tests, none with a Hubbard U, it put 14 formation energies 0.1 eV per atom below their measured enthalpies, and made volumes 5% too small, on average. Its competing phases and elements may have used any of our builds. Put on one zero, their energies agreed within 0.13 meV per atom in nine of ten, but about one magnetic run in fifty ended in another state."}, "notes": ["The hull is built from a list of measured and predicted phases of these elements, in the same method. Most of those were relaxed by a learned potential and then loosely by DFT, which in a few left the potential's cell as it was.", "The formation energy leaves out zero-point energy, which matters with so much hydrogen.", "A label such as Al1 counts that element's sites, in the structure's order.", "Our list of phases has no other structure of this formula, so none was compared.", "The gap in r²SCAN+rVV10 is typically 20 to 30% too narrow, by our tests."], "values": {"formation_energy_eV_per_atom": -1.728, "energy_above_hull_meV_per_atom": 0, "cohesive_energy_eV_per_atom": 4.73, "band_gap_eV": 5.89, "gap_is_direct": true, "least_direct_gap_eV": 5.89, "density_g_per_cm3": 2.32, "volume_Å3_per_atom": 8.19, "magnetic_order": "none", "dimensions_of_bonding": 1, "is_polar": false, "nearest_neighbours_Å": {"H–O": 0.98, "C–O": 1.26, "Al–O": 1.85, "Ca–O": 2.36}, "neighbours": {"Ca": "8 O at 2.36 to 2.56 Å [CaO₈ triangular dodecahedron]", "Al1 and Al2": "6 O at 1.85 to 1.95 Å [AlO₆ octahedron, angles 81 to 98°]", "H1, H5, H6, H7, H8, H9 and H10": "1 O at 0.98 to 1.00 Å, facing 1 O at 1.61 to 1.74 Å (O–H···O 163 to 178°)", "H2, H3, H4, H11 and H12": "1 O at 0.98 to 0.99 Å, facing 1 O at 1.78 to 1.97 Å (O–H···O 156 to 176°)", "C1 and C2": "3 O at 1.26 to 1.30 Å", "O1 and O12": "1 C at 1.29 to 1.30 Å and 1 Al at 1.85 to 1.91 Å (C–O–Al 126 to 130°)", "O2 and O13": "2 H at 0.98 to 1.00 Å (102 to 105° apart) and 1 Ca at 2.38 to 2.56 Å", "O3 and O14": "1 C at 1.29 to 1.30 Å, 1 Al at 1.92 to 1.95 Å (C–O–Al 126 to 129°) and 1 Ca at 2.43 to 2.49 Å", "O4": "2 H at 0.99 Å (103° apart) and 2 Ca at 2.40 and 2.52 Å (Ca–O–Ca 103°)", "O5, O9 and O10": "1 H at 0.98 to 0.99 Å and 2 Al at 1.88 to 1.90 Å (Al–O–Al 95 to 97°)", "O6": "1 H at 0.99 Å, 2 Al at 1.89 and 1.91 Å (Al–O–Al 96°) and 1 Ca at 2.45 Å", "O7": "2 H at 0.98 and 0.99 Å (107° apart)", "O8": "1 C at 1.27 Å", "O11": "1 C at 1.26 Å and 1 Ca at 2.36 Å"}, "shortest_distances_of_other_pairs_Å": {"Al–Al": 2.8, "Ca–Al": 3.45, "Ca–Ca": 3.86}, "lowest_mixture_of_other_formulas": [{"formula": "Al(OH)3", "space_group": "P2_12_12_1", "share_of_atoms": 0.452, "formation_energy_eV_per_atom": -1.926, "structure_is_from": "the Materials Project"}, {"formula": "CaCO3·6H2O", "space_group": "C2/c", "share_of_atoms": 0.371, "formation_energy_eV_per_atom": -1.38, "structure_is_from": "the Materials Project"}, {"formula": "CO2", "space_group": "Pa-3", "share_of_atoms": 0.097, "formation_energy_eV_per_atom": -1.384, "structure_is_from": "the Materials Project"}, {"formula": "CaCO3", "space_group": "Pnma", "share_of_atoms": 0.081, "formation_energy_eV_per_atom": -2.484, "structure_is_from": "the Materials Project"}], "energy_above_that_mixture_meV_per_atom": -12}, "measured": ["Measured at an unlisted temperature: a = 5.710 Å, b = 6.540 Å, c = 14.640 Å, α = 81.80°, β = 83.90° and γ = 86.50° (American Mineralogist 100, 110, 2015; COD 9017852). The relaxed volume is 5.5% smaller. In the measured cell, the relaxed fractional coordinates put every atom but H within 0.08 Å of its measured place, and every H within 0.48 Å. A measured place of H is often rough, above all where it was found with X-rays, which hardly see H and put it too near the atom that it is bonded to.", "Measured: volume 8.67 Å³/atom (diffraction)."], "structure": {"cell": {"a": 5.628, "b": 6.351, "c": 14.445, "alpha": 82.27, "beta": 84.13, "gamma": 85.4}, "sites": [["Ca", "2i", 0.1888, 0.391, 0.3956], ["Al", "2i", 0.0553, 0.305, 0.7986], ["Al", "2i", 0.4472, 0.6971, 0.2015], ["H", "2i", 0.0976, -0.0049, 0.3114], ["H", "2i", 0.1287, 0.9089, 0.6315], ["H", "2i", 0.0931, 0.827, 0.4492], ["H", "2i", 0.1491, 0.2523, 0.0396], ["H", "2i", 0.1832, 0.0139, 0.1688], ["H", "2i", 0.2188, 0.3911, 0.1804], ["H", "2i", 0.2637, 0.577, 0.8634], ["H", "2i", 0.3028, -0.0047, 0.8612], ["H", "2i", 0.3161, 0.712, 0.4929], ["H", "2i", 0.3653, 0.6941, 0.7196], ["H", "2i", 0.4107, 0.232, 0.071], ["H", "2i", 0.435, 0.9244, 0.7084], ["C", "2i", 0.2414, 0.7393, 0.0272], ["C", "2i", 0.3456, 0.3263, 0.62], ["O", "2i", 0.0274, 0.7259, 0.0693], ["O", "2i", 0.0449, 0.0637, 0.3692], ["O", "2i", 0.1337, 0.3493, 0.6629], ["O", "2i", 0.1428, 0.6992, 0.4911], ["O", "2i", 0.1731, 0.8874, 0.2171], ["O", "2i", 0.2068, 0.4962, 0.2255], ["O", "2i", 0.2402, 0.23, 0.0947], ["O", "2i", 0.2719, 0.7646, 0.9382], ["O", "2i", 0.2834, 0.5013, 0.8078], ["O", "2i", 0.3191, 0.1043, 0.8065], ["O", "2i", 0.3764, 0.2932, 0.5353], ["O", "2i", 0.4265, 0.727, 0.0736], ["O", "2i", 0.4315, 0.8067, 0.6714], ["O", "2i", 0.469, 0.6595, 0.3347]], "relaxed_in": "r²SCAN+rVV10", "before_relaxation": {"source": "a measured one from the Crystallography Open Database", "space_group": "P-1", "cell": {"a": 5.71, "b": 6.54, "c": 14.64, "alpha": 81.8, "beta": 83.9, "gamma": 86.5}, "sites": [["Ca", "2i", 0.1888, 0.3968, 0.3948], ["Al", "2i", 0.0516, 0.3026, 0.7982], ["Al", "2i", 0.453, 0.7003, 0.2001], ["H", "2i", 0.044, 0.002, 0.323], ["H", "2i", 0.107, 0.93, 0.615], ["H", "2i", 0.15, 0.803, 0.447], ["H", "2i", 0.184, 0.23, 0.039], ["H", "2i", 0.21, 0.004, 0.182], ["H", "2i", 0.24, 0.408, 0.189], ["H", "2i", 0.24, 0.586, 0.84], ["H", "2i", 0.28, 0.008, 0.857], ["H", "2i", 0.297, 0.699, 0.5], ["H", "2i", 0.303, 0.74, 0.709], ["H", "2i", 0.384, 0.248, 0.071], ["H", "2i", 0.47, 0.922, 0.691], ["C", "2i", 0.2404, 0.7435, 0.0271], ["C", "2i", 0.3389, 0.3305, 0.6206], ["O", "2i", 0.0298, 0.7275, 0.0722], ["O", "2i", 0.0509, 0.0671, 0.3694], ["O", "2i", 0.1291, 0.3499, 0.6641], ["O", "2i", 0.1441, 0.6972, 0.4925], ["O", "2i", 0.1854, 0.8837, 0.2174], ["O", "2i", 0.2087, 0.5026, 0.2241], ["O", "2i", 0.2279, 0.232, 0.0965], ["O", "2i", 0.2587, 0.7628, 0.9388], ["O", "2i", 0.2837, 0.4944, 0.8087], ["O", "2i", 0.3094, 0.1068, 0.8064], ["O", "2i", 0.3686, 0.298, 0.5353], ["O", "2i", 0.4323, 0.7311, 0.0716], ["O", "2i", 0.4362, 0.7982, 0.6712], ["O", "2i", 0.4741, 0.6586, 0.3344]]}}, "notes_on_the_results": {"notes": ["DFT reaches this structure both by itself and after a learned potential has taken the relaxation's first steps. No distortion of lower symmetry was looked for, except any that an order of spins or orbitals brings, so the crystal may be unstable against one.", "Its volume ends 6% smaller than in the measured structure from which it began. The calculation leaves out thermal and zero-point expansion.", "Through its 8 O, Ca shares edges with 1 Ca and 2 Al, and corners with 3 C. Through its 6 O, each Al shares edges with 1 Ca and 2 Al, and corners with 2 C. Through its 3 O, C1 shares corners with 2 Al. Through its 3 O, C2 shares corners with 3 Ca and 2 Al.", "The strongest bonds, judged by their lengths, form chains and separate H₂O groups, and the shortest contact between those is H–O at 1.61 Å. That joins two of one kind of part, and not parts of different kinds. Between atoms other than H it is O–O at 2.61 Å.", "The formation energy is relative to fcc Ca, fcc Al, H₂ molecules, graphite and O₂ molecules.", "The Al(OH)₃ in the mixture lies 12 meV per atom below a measured form, which is in space group P2_1/c (COD 1200016).", "The relaxed crystal is itself among the listed phases, one from the Materials Project, and the Materials Project or the COD lists a sample in its space group.", "No moments survive from a start with parallel spins.", "The band gap is direct, at Γ."]}, "run_times": {"relaxation_and_ground_state": ["The learned potential PET-MAD, first guess at the structure, which DFT may not use (62 atoms): 39 s on 4 vCPUs (AMD EPYC).", "r²SCAN+rVV10 single point, 2 runs (62 atoms, 24 k-points, spin-polarised): 11 to 13 s each on 16 vCPUs (AMD EPYC).", "r²SCAN+rVV10 relaxation, 3 runs (62 atoms): from 22 s (12 k-points, 8 steps) to 50 s (80 k-points, 2 steps) on 16 vCPUs, summing to 96 s.", "r²SCAN+rVV10 single point with band energies, 2 runs (62 atoms, 24 k-points): 17 s (bands at 68 k-points) and 21 s (bands at 7 k-points) on 16 vCPUs.", "Together these used 45 vCPU-minutes."]}}